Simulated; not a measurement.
{"material": "amorphous Sm₀.₇B₀.₃O₁.₅ on GaN", "family": "amorphous insulators on GaN and silicon carbide", "design": {"channel": "GaN", "host": "Sm", "guest": "B", "share": 0.3, "nitrogen": 0}, "what": "one periodic stack of amorphous Sm₀.₇B₀.₃O₁.₅ and GaN(0001), with two interfaces", "formula": "Ga120Sm31B13H18N120O75", "method": "Quenched from the melt with the learned potential PET-MAD, and partly relaxed in r²SCAN (our DFT code) with the channel's inner planes held. The barriers use this stack's line-up, HSE06 edges for the channel, and dielectric-dependent PBE0 edges for the vibrating glass. The channel is two mirrored halves, whose backs are capped with hydrogen and face each other across a gap.", "check_against_measurements": {"summary": "Barriers for holes were compared with 18 photoemission values from three groups, mostly of simple oxides on GaN. A change of insulator within one group's values was 0.63 eV off, against 1.03 eV for predicting no change, but among the metal oxides alone it was hardly better than predicting no change. Barriers for electrons failed the same check (1.6 eV off, no better than no change), and oxynitrides, the interface's own dipole and the other properties are unchecked.", "properties": {"barrier for holes": {"bar": "missed, with an error in a change of 0.63 eV, where 0.5 was allowed and predicting no change gives 1.03", "least_change_taken_as_resolved": "0.65 eV"}}, "failed": {"barrier for electrons": "an error in a change of 1.63 eV, against a bar of 0.50 and 1.60 for predicting no change"}}, "known_limit": "Against 12 measured cases on GaN and SiC, ten of this method's conduction edges were within about 0.8 eV, as often high as low. MgO's was about 3 eV too low, and that of an oxide of Al and Ti 1.5 eV too high. So a change in the barrier for electrons between insulators was no better than predicting none. Where our DFT code holds a lanthanide's 4f shell in the core, it uses pslibrary's PAW files with an added f projector. That projector was set by agreement with VASP, so a repeat in VASP isn't wholly independent.", "caveats": ["The learned potential treated Sm as Y. DFT has Sm with its 4f shell in the core, so the edges leave out any 4f levels.", "By our own rule, a cell is partly crystallised if its cations' strongest Bragg peak is over half a perfect crystal's. Glassy ones have 0.15 to 0.4 of it, and some lie between.", "The hybrid's gaps of these glasses can miss those of real films by about 2 eV either way. Silica's is 9.9 eV against a measured 8.9 (Afanas'ev and Stesmans, 2000), and MgO's barriers on GaN are 2.3 eV for holes and 0.1 for electrons, against a measured 1.2 and 2.8 (Supardan and colleagues, 2019)."], "quench_ps": 14.1, "partly_crystallised": false, "strongest_bragg_peak_of_the_cations": 0.188, "barriers_ev": {"electrons": 1.759, "holes": 1.204}, "r2scan_gap_at_one_k_point_ev": 2.42, "largest_force_left_ev_angstrom": 0.58, "structure_from_learned_potential": {"lattice_angstrom": [[9.567, 5.524, 0.0], [-9.567, 5.524, 0.0], [0.0, 0.0, 46.489]], "sites_fractional": [["Ga", 0.9927, 0.499, 0.5995], ["Ga", 0.1657, 0.8269, 0.6031], ["Ga", 0.0045, 0.0002, 0.6037], ["Ga", 0.168, 0.3361, 0.6044], ["Ga", 0.3313, 0.6649, 0.6058], ["Ga", 0.3373, 0.1714, 0.6015], ["Ga", 0.5041, 0.507, 0.6079], ["Ga", 0.6695, 0.8399, 0.6041], ["Ga", 0.4964, 0.0037, 0.6036], ["Ga", 0.6691, 0.3389, 0.6016], ["Ga", 0.8348, 0.6655, 0.6031], ["Ga", 0.8361, 0.1643, 0.6048], ["N", 0.1669, 0.6619, 0.5888], ["N", 0.3303, 0.9998, 0.5891], ["N", 0.1692, 0.17, 0.5901], ["N", 0.3373, 0.502, 0.5912], ["N", 0.4989, 0.8358, 0.5916], ["N", 0.5018, 0.3407, 0.5898], ["N", 0.6682, 0.6716, 0.5915], ["N", 0.8369, 0.0004, 0.5896], ["N", 0.6683, 0.1674, 0.5913], ["N", 0.8304, 0.5022, 0.5865], ["N", 0.001, 0.8325, 0.5896], ["N", 0.9982, 0.3311, 0.5898], ["Ga", 0.1676, 0.6664, 0.5473], ["Ga", 0.3326, 0.9997, 0.5474], ["Ga", 0.1667, 0.1672, 0.5479], ["Ga", 0.3345, 0.5004, 0.5489], ["Ga", 0.4995, 0.8331, 0.5485], ["Ga", 0.5003, 0.3356, 0.5479], ["Ga", 0.6664, 0.6667, 0.5487], ["Ga", 0.8338, 0.9998, 0.5478], ["Ga", 0.6674, 0.1666, 0.5482], ["Ga", 0.8329, 0.5007, 0.546], ["Ga", 0.0, 0.8331, 0.5478], ["Ga", 0.9998, 0.3322, 0.5477], ["N", 0.0, 0.5, 0.5339], ["N", 0.1667, 0.8333, 0.5339], ["N", 0.0, 0.0, 0.5339], ["N", 0.1667, 0.3333, 0.5339], ["N", 0.3333, 0.6667, 0.5339], ["N", 0.3333, 0.1667, 0.5339], ["N", 0.5, 0.5, 0.5339], ["N", 0.6667, 0.8333, 0.5339], ["N", 0.5, 0.0, 0.5339], ["N", 0.6667, 0.3333, 0.5339], ["N", 0.8333, 0.6667, 0.5339], ["N", 0.8333, 0.1667, 0.5339], ["Ga", 0.0, 0.5, 0.4918], ["Ga", 0.1667, 0.8333, 0.4918], ["Ga", 0.0, 0.0, 0.4918], ["Ga", 0.1667, 0.3333, 0.4918], ["Ga", 0.3333, 0.6667, 0.4918], ["Ga", 0.3333, 0.1667, 0.4918], ["Ga", 0.5, 0.5, 0.4918], ["Ga", 0.6667, 0.8333, 0.4918], ["Ga", 0.5, 0.0, 0.4918], ["Ga", 0.6667, 0.3333, 0.4918], ["Ga", 0.8333, 0.6667, 0.4918], ["Ga", 0.8333, 0.1667, 0.4918], ["N", 0.1667, 0.6667, 0.478], ["N", 0.3333, 1.0, 0.478], ["N", 0.1667, 0.1667, 0.478], ["N", 0.3333, 0.5, 0.478], ["N", 0.5, 0.8333, 0.478], ["N", 0.5, 0.3333, 0.478], ["N", 0.6667, 0.6667, 0.478], ["N", 0.8333, 1.0, 0.478], ["N", 0.6667, 0.1667, 0.478], ["N", 0.8333, 0.5, 0.478], ["N", 0.0, 0.8333, 0.478], ["N", 1.0, 0.3333, 0.478], ["Ga", 0.1667, 0.6667, 0.4359], ["Ga", 0.3333, 1.0, 0.4359], ["Ga", 0.1667, 0.1667, 0.4359], ["Ga", 0.3333, 0.5, 0.4359], ["Ga", 0.5, 0.8333, 0.4359], ["Ga", 0.5, 0.3333, 0.4359], ["Ga", 0.6667, 0.6667, 0.4359], ["Ga", 0.8333, 1.0, 0.4359], ["Ga", 0.6667, 0.1667, 0.4359], ["Ga", 0.8333, 0.5, 0.4359], ["Ga", 0.0, 0.8333, 0.4359], ["Ga", 1.0, 0.3333, 0.4359], ["N", 0.0, 0.5, 0.4222], ["N", 0.1667, 0.8333, 0.4222], ["N", 0.0, 0.0, 0.4222], ["N", 0.1667, 0.3333, 0.4222], ["N", 0.3333, 0.6667, 0.4222], ["N", 0.3333, 0.1667, 0.4222], ["N", 0.5, 0.5, 0.4222], ["N", 0.6667, 0.8333, 0.4222], ["N", 0.5, 0.0, 0.4222], ["N", 0.6667, 0.3333, 0.4222], ["N", 0.8333, 0.6667, 0.4222], ["N", 0.8333, 0.1667, 0.4222], ["Ga", 0.0, 0.5, 0.3801], ["Ga", 0.1667, 0.8333, 0.3801], ["Ga", 0.0, 0.0, 0.3801], ["Ga", 0.1667, 0.3333, 0.3801], ["Ga", 0.3333, 0.6667, 0.3801], ["Ga", 0.3333, 0.1667, 0.3801], ["Ga", 0.5, 0.5, 0.3801], ["Ga", 0.6667, 0.8333, 0.3801], ["Ga", 0.5, 0.0, 0.3801], ["Ga", 0.6667, 0.3333, 0.3801], ["Ga", 0.8333, 0.6667, 0.3801], ["Ga", 0.8333, 0.1667, 0.3801], ["N", 0.1667, 0.6667, 0.3663], ["N", 0.3333, 1.0, 0.3663], ["N", 0.1667, 0.1667, 0.3663], ["N", 0.3333, 0.5, 0.3663], ["N", 0.5, 0.8333, 0.3663], ["N", 0.5, 0.3333, 0.3663], ["N", 0.6667, 0.6667, 0.3663], ["N", 0.8333, 1.0, 0.3663], ["N", 0.6667, 0.1667, 0.3663], ["N", 0.8333, 0.5, 0.3663], ["N", 0.0, 0.8333, 0.3663], ["N", 1.0, 0.3333, 0.3663], ["H", 0.3333, 1.0, 0.3444], ["H", 0.1667, 0.1667, 0.3444], ["H", 0.3333, 0.5, 0.3444], ["H", 0.5, 0.8333, 0.3444], ["H", 0.6667, 0.6667, 0.3444], ["H", 0.6667, 0.1667, 0.3444], ["H", 0.8333, 0.5, 0.3444], ["H", 0.0, 0.8333, 0.3444], ["H", 1.0, 0.3333, 0.3444], ["Ga", 0.9997, 0.4941, 0.0017], ["Ga", 0.1702, 0.8277, 0.9993], ["Ga", 0.0038, 0.9923, 0.9984], ["Ga", 0.1594, 0.3231, 0.9966], ["Ga", 0.3293, 0.6577, 0.0028], ["Ga", 0.3342, 0.1627, 0.9977], ["Ga", 0.4951, 0.4942, 0.9974], ["Ga", 0.6654, 0.8299, 0.0084], ["Ga", 0.5018, 0.0002, 0.9977], ["Ga", 0.6697, 0.3313, 0.9977], ["Ga", 0.834, 0.6626, 0.0007], ["Ga", 0.8332, 0.1594, 0.9987], ["N", 0.1651, 0.6624, 0.0152], ["N", 0.3347, 0.9966, 0.0131], ["N", 0.1667, 0.1618, 0.0124], ["N", 0.3287, 0.4886, 0.0136], ["N", 0.4988, 0.8319, 0.0141], ["N", 0.5016, 0.3314, 0.0119], ["N", 0.6634, 0.6607, 0.0137], ["N", 0.8365, 0.9948, 0.0136], ["N", 0.6682, 0.1632, 0.0129], ["N", 0.8311, 0.4956, 0.0143], ["N", 0.0025, 0.8282, 0.0137], ["N", 0.9979, 0.3248, 0.0138], ["Ga", 0.1657, 0.6666, 0.0564], ["Ga", 0.3334, 0.9999, 0.055], ["Ga", 0.1675, 0.1669, 0.0546], ["Ga", 0.3323, 0.4968, 0.0553], ["Ga", 0.498, 0.8341, 0.0567], ["Ga", 0.5003, 0.3327, 0.0545], ["Ga", 0.6659, 0.6633, 0.0565], ["Ga", 0.8365, 0.0021, 0.0564], ["Ga", 0.667, 0.1666, 0.0549], ["Ga", 0.8326, 0.4986, 0.0558], ["Ga", 0.001, 0.8332, 0.0555], ["Ga", 0.0007, 0.3322, 0.0554], ["N", 0.0, 0.5, 0.0696], ["N", 0.1667, 0.8333, 0.0696], ["N", 0.0, 0.0, 0.0696], ["N", 0.1667, 0.3333, 0.0696], ["N", 0.3333, 0.6667, 0.0696], ["N", 0.3333, 0.1667, 0.0696], ["N", 0.5, 0.5, 0.0696], ["N", 0.6667, 0.8333, 0.0696], ["N", 0.5, 0.0, 0.0696], ["N", 0.6667, 0.3333, 0.0696], ["N", 0.8333, 0.6667, 0.0696], ["N", 0.8333, 0.1667, 0.0696], ["Ga", 0.0, 0.5, 0.1117], ["Ga", 0.1667, 0.8333, 0.1117], ["Ga", 0.0, 0.0, 0.1117], ["Ga", 0.1667, 0.3333, 0.1117], ["Ga", 0.3333, 0.6667, 0.1117], ["Ga", 0.3333, 0.1667, 0.1117], ["Ga", 0.5, 0.5, 0.1117], ["Ga", 0.6667, 0.8333, 0.1117], ["Ga", 0.5, 0.0, 0.1117], ["Ga", 0.6667, 0.3333, 0.1117], ["Ga", 0.8333, 0.6667, 0.1117], ["Ga", 0.8333, 0.1667, 0.1117], ["N", 0.1667, 0.6667, 0.1255], ["N", 0.3333, 1.0, 0.1255], ["N", 0.1667, 0.1667, 0.1255], ["N", 0.3333, 0.5, 0.1255], ["N", 0.5, 0.8333, 0.1255], ["N", 0.5, 0.3333, 0.1255], ["N", 0.6667, 0.6667, 0.1255], ["N", 0.8333, 1.0, 0.1255], ["N", 0.6667, 0.1667, 0.1255], ["N", 0.8333, 0.5, 0.1255], ["N", 0.0, 0.8333, 0.1255], ["N", 1.0, 0.3333, 0.1255], ["Ga", 0.1667, 0.6667, 0.1676], ["Ga", 0.3333, 1.0, 0.1676], ["Ga", 0.1667, 0.1667, 0.1676], ["Ga", 0.3333, 0.5, 0.1676], ["Ga", 0.5, 0.8333, 0.1676], ["Ga", 0.5, 0.3333, 0.1676], ["Ga", 0.6667, 0.6667, 0.1676], ["Ga", 0.8333, 1.0, 0.1676], ["Ga", 0.6667, 0.1667, 0.1676], ["Ga", 0.8333, 0.5, 0.1676], ["Ga", 0.0, 0.8333, 0.1676], ["Ga", 1.0, 0.3333, 0.1676], ["N", 0.0, 0.5, 0.1814], ["N", 0.1667, 0.8333, 0.1814], ["N", 0.0, 0.0, 0.1814], ["N", 0.1667, 0.3333, 0.1814], ["N", 0.3333, 0.6667, 0.1814], ["N", 0.3333, 0.1667, 0.1814], ["N", 0.5, 0.5, 0.1814], ["N", 0.6667, 0.8333, 0.1814], ["N", 0.5, 0.0, 0.1814], ["N", 0.6667, 0.3333, 0.1814], ["N", 0.8333, 0.6667, 0.1814], ["N", 0.8333, 0.1667, 0.1814], ["Ga", 0.0, 0.5, 0.2235], ["Ga", 0.1667, 0.8333, 0.2235], ["Ga", 0.0, 0.0, 0.2235], ["Ga", 0.1667, 0.3333, 0.2235], ["Ga", 0.3333, 0.6667, 0.2235], ["Ga", 0.3333, 0.1667, 0.2235], ["Ga", 0.5, 0.5, 0.2235], ["Ga", 0.6667, 0.8333, 0.2235], ["Ga", 0.5, 0.0, 0.2235], ["Ga", 0.6667, 0.3333, 0.2235], ["Ga", 0.8333, 0.6667, 0.2235], ["Ga", 0.8333, 0.1667, 0.2235], ["N", 0.1667, 0.6667, 0.2372], ["N", 0.3333, 1.0, 0.2372], ["N", 0.1667, 0.1667, 0.2372], ["N", 0.3333, 0.5, 0.2372], ["N", 0.5, 0.8333, 0.2372], ["N", 0.5, 0.3333, 0.2372], ["N", 0.6667, 0.6667, 0.2372], ["N", 0.8333, 1.0, 0.2372], ["N", 0.6667, 0.1667, 0.2372], ["N", 0.8333, 0.5, 0.2372], ["N", 0.0, 0.8333, 0.2372], ["N", 1.0, 0.3333, 0.2372], ["H", 0.3333, 1.0, 0.2592], ["H", 0.1667, 0.1667, 0.2592], ["H", 0.3333, 0.5, 0.2592], ["H", 0.5, 0.8333, 0.2592], ["H", 0.6667, 0.6667, 0.2592], ["H", 0.6667, 0.1667, 0.2592], ["H", 0.8333, 0.5, 0.2592], ["H", 0.0, 0.8333, 0.2592], ["H", 1.0, 0.3333, 0.2592], ["O", 0.8911, 0.1954, 0.8965], ["O", 0.9258, 0.9445, 0.8294], ["O", 0.6636, 0.1241, 0.7323], ["Sm", 0.0608, 0.1703, 0.6749], ["B", 0.076, 0.5253, 0.8925], ["Sm", 0.0153, 0.4896, 0.8139], ["O", 0.7706, 0.3321, 0.8091], ["O", 0.8613, 0.8123, 0.7695], ["Sm", 0.9073, 0.9526, 0.7319], ["O", 0.8566, 0.6894, 0.7033], ["O", 0.712, 0.5811, 0.899], ["O", 0.6588, 0.6991, 0.8508], ["B", 0.287, 0.6779, 0.8349], ["B", 0.7586, 0.1516, 0.8867], ["O", 0.4038, 0.7687, 0.8509], ["O", 0.261, 0.5528, 0.8223], ["O", 0.6931, 0.3852, 0.64], ["Sm", 0.2929, 0.903, 0.8587], ["Sm", 0.5517, 0.875, 0.7447], ["O", 0.3406, 0.1496, 0.9584], ["O", 0.6776, 0.1909, 0.9016], ["O", 0.1666, 0.1531, 0.9035], ["O", 0.0315, 0.8056, 0.905], ["O", 0.423, 0.9767, 0.7245], ["Sm", 0.027, 0.8327, 0.6683], ["O", 0.6748, 0.951, 0.795], ["O", 0.4182, 0.2565, 0.895], ["B", 0.0638, 0.9913, 0.8372], ["B", 0.3738, 0.0644, 0.6534], ["B", 0.391, 0.4146, 0.7161], ["O", 0.5258, 0.5271, 0.6478], ["O", 0.4596, 0.0143, 0.6435], ["O", 0.5353, 0.4998, 0.7094], ["Sm", 0.9849, 0.646, 0.9369], ["O", 0.1761, 0.8161, 0.959], ["O", 0.1623, 0.128, 0.831], ["Sm", 0.8792, 0.7541, 0.8723], ["Sm", 0.5962, 0.7065, 0.6831], ["B", 0.8299, 0.4996, 0.6497], ["O", 0.0507, 0.4672, 0.7655], ["O", 0.6791, 0.3189, 0.9581], ["O", 0.0101, 0.9789, 0.959], ["Sm", 0.1739, 0.347, 0.8505], ["Sm", 0.3732, 0.5144, 0.7868], ["B", 0.298, 0.262, 0.8978], ["O", 0.825, 0.9914, 0.6851], ["O", 0.5909, 0.588, 0.7846], ["O", 0.6814, 0.7878, 0.7277], ["O", 0.8262, 0.6657, 0.9615], ["O", 0.0464, 0.3543, 0.7021], ["O", 0.0217, 0.9971, 0.6429], ["O", 0.3245, 0.6524, 0.9644], ["O", 0.1568, 0.665, 0.6972], ["Sm", 0.3035, 0.4935, 0.9353], ["Sm", 0.2897, 0.0885, 0.7205], ["O", 0.3832, 0.4018, 0.8326], ["O", 0.3142, 0.3947, 0.8917], ["Sm", 0.2202, 0.5786, 0.7334], ["O", 0.144, 0.3117, 0.9568], ["O", 0.1857, 0.7128, 0.8305], ["O", 0.827, 0.4777, 0.6811], ["O", 0.319, 0.657, 0.6453], ["Sm", 0.8883, 0.3079, 0.7361], ["Sm", 0.8518, 0.3143, 0.9354], ["O", 0.8429, 0.1261, 0.6444], ["Sm", 0.6538, 0.1044, 0.8208], ["Sm", 0.7278, 0.7878, 0.8061], ["Sm", 0.3413, 0.824, 0.6752], ["B", 0.5441, 0.1089, 0.7206], ["O", 0.4945, 0.5175, 0.9579], ["O", 0.5016, 0.9968, 0.9582], ["O", 0.8397, 0.1376, 0.9593], ["O", 0.5267, 0.208, 0.7065], ["O", 0.9049, 0.1287, 0.7522], ["Sm", 0.9926, 0.1254, 0.7937], ["Sm", 0.3951, 0.2268, 0.8147], ["Sm", 0.1085, 0.497, 0.6648], ["O", 0.5015, 0.7221, 0.9147], ["O", 0.1632, 0.7963, 0.6415], ["O", 0.2201, 0.2826, 0.7842], ["Sm", 0.9539, 0.0858, 0.9278], ["O", 0.3482, 0.9638, 0.9048], ["O", 0.9422, 0.4776, 0.6382], ["O", 0.0768, 0.0034, 0.7012], ["O", 0.8502, 0.5516, 0.8321], ["O", 0.1896, 0.6109, 0.9102], ["O", 0.3738, 0.2103, 0.7656], ["O", 0.8218, 0.4931, 0.7314], ["O", 0.1312, 0.075, 0.7567], ["Sm", 0.7157, 0.6178, 0.7466], ["O", 0.7003, 0.0585, 0.8636], ["O", 0.9943, 0.2781, 0.8206], ["O", 0.4473, 0.7469, 0.7032], ["O", 0.8521, 0.64, 0.6424], ["O", 0.6075, 0.3661, 0.8357], ["B", 0.8429, 0.557, 0.7053], ["O", 0.6809, 0.872, 0.645], ["Sm", 0.5412, 0.4693, 0.8678], ["Sm", 0.6772, 0.6827, 0.9339], ["B", 0.2413, 0.1927, 0.7677], ["Sm", 0.1781, 0.9838, 0.9312], ["O", 0.2901, 0.0018, 0.6764], ["B", 0.782, 0.9978, 0.6579], ["Sm", 0.608, 0.8309, 0.8765], ["O", 0.3322, 0.4556, 0.7365], ["O", 0.3199, 0.292, 0.7001], ["O", 0.9883, 0.4851, 0.9629], ["O", 0.4388, 0.0602, 0.828], ["O", 0.1496, 0.337, 0.6436], ["O", 0.0957, 0.9014, 0.8499], ["B", 0.7429, 0.4214, 0.8259], ["Sm", 0.5355, 0.3595, 0.6725], ["O", 0.8031, 0.8785, 0.9026], ["Sm", 0.3651, 0.8098, 0.9336], ["Sm", 0.5095, 0.1727, 0.9301], ["O", 0.3793, 0.1818, 0.6417], ["O", 0.0907, 0.4755, 0.8667], ["O", 0.3795, 0.6995, 0.7653], ["O", 0.9445, 0.4893, 0.9026]]}, "structure_after_r2scan": {"lattice_angstrom": [[9.567, 5.524, 0.0], [-9.567, 5.524, 0.0], [0.0, 0.0, 46.489]], "sites_fractional": [["Ga", 0.9946, 0.4981, 0.5988], ["Ga", 0.1699, 0.8322, 0.6016], ["Ga", 0.0033, 0.9967, 0.6042], ["Ga", 0.1668, 0.3343, 0.6054], ["Ga", 0.3291, 0.6615, 0.6051], ["Ga", 0.3359, 0.1709, 0.6005], ["Ga", 0.5035, 0.5048, 0.6082], ["Ga", 0.6654, 0.8373, 0.6033], ["Ga", 0.4986, 0.0069, 0.6012], ["Ga", 0.6715, 0.3385, 0.6033], ["Ga", 0.8345, 0.6645, 0.6028], ["Ga", 0.8362, 0.1613, 0.6053], ["N", 0.167, 0.6633, 0.5887], ["N", 0.3327, 0.003, 0.5875], ["N", 0.1667, 0.1682, 0.5902], ["N", 0.3365, 0.4991, 0.5912], ["N", 0.4961, 0.8347, 0.5908], ["N", 0.5049, 0.3404, 0.5903], ["N", 0.6673, 0.6699, 0.5915], ["N", 0.8357, 0.9979, 0.5897], ["N", 0.6729, 0.17, 0.5909], ["N", 0.8298, 0.5005, 0.5868], ["N", 0.0008, 0.8306, 0.5893], ["N", 0.998, 0.329, 0.59], ["Ga", 0.1677, 0.6666, 0.5472], ["Ga", 0.3329, 0.0003, 0.5465], ["Ga", 0.166, 0.167, 0.548], ["Ga", 0.3342, 0.4995, 0.5489], ["Ga", 0.4989, 0.8328, 0.5481], ["Ga", 0.5016, 0.3359, 0.5481], ["Ga", 0.6662, 0.6664, 0.5486], ["Ga", 0.8339, 0.9998, 0.5479], ["Ga", 0.6688, 0.1681, 0.5481], ["Ga", 0.8323, 0.5003, 0.5462], ["Ga", 0.9998, 0.833, 0.5476], ["Ga", 0.9998, 0.3314, 0.5479], ["N", 0.0, 0.5, 0.5339], ["N", 0.1667, 0.8333, 0.5339], ["N", 0.0, 0.0, 0.5339], ["N", 0.1667, 0.3333, 0.5339], ["N", 0.3333, 0.6667, 0.5339], ["N", 0.3333, 0.1667, 0.5339], ["N", 0.5, 0.5, 0.5339], ["N", 0.6667, 0.8333, 0.5339], ["N", 0.5, 0.0, 0.5339], ["N", 0.6667, 0.3333, 0.5339], ["N", 0.8333, 0.6667, 0.5339], ["N", 0.8333, 0.1667, 0.5339], ["Ga", 0.0, 0.5, 0.4918], ["Ga", 0.1667, 0.8333, 0.4918], ["Ga", 0.0, 0.0, 0.4918], ["Ga", 0.1667, 0.3333, 0.4918], ["Ga", 0.3333, 0.6667, 0.4918], ["Ga", 0.3333, 0.1667, 0.4918], ["Ga", 0.5, 0.5, 0.4918], ["Ga", 0.6667, 0.8333, 0.4918], ["Ga", 0.5, 0.0, 0.4918], ["Ga", 0.6667, 0.3333, 0.4918], ["Ga", 0.8333, 0.6667, 0.4918], ["Ga", 0.8333, 0.1667, 0.4918], ["N", 0.1667, 0.6667, 0.478], ["N", 0.3333, 1.0, 0.478], ["N", 0.1667, 0.1667, 0.478], ["N", 0.3333, 0.5, 0.478], ["N", 0.5, 0.8333, 0.478], ["N", 0.5, 0.3333, 0.478], ["N", 0.6667, 0.6667, 0.478], ["N", 0.8333, 1.0, 0.478], ["N", 0.6667, 0.1667, 0.478], ["N", 0.8333, 0.5, 0.478], ["N", 0.0, 0.8333, 0.478], ["N", 1.0, 0.3333, 0.478], ["Ga", 0.1667, 0.6667, 0.4359], ["Ga", 0.3333, 1.0, 0.4359], ["Ga", 0.1667, 0.1667, 0.4359], ["Ga", 0.3333, 0.5, 0.4359], ["Ga", 0.5, 0.8333, 0.4359], ["Ga", 0.5, 0.3333, 0.4359], ["Ga", 0.6667, 0.6667, 0.4359], ["Ga", 0.8333, 1.0, 0.4359], ["Ga", 0.6667, 0.1667, 0.4359], ["Ga", 0.8333, 0.5, 0.4359], ["Ga", 0.0, 0.8333, 0.4359], ["Ga", 1.0, 0.3333, 0.4359], ["N", 0.0, 0.5, 0.4222], ["N", 0.1667, 0.8333, 0.4222], ["N", 0.0, 0.0, 0.4222], ["N", 0.1667, 0.3333, 0.4222], ["N", 0.3333, 0.6667, 0.4222], ["N", 0.3333, 0.1667, 0.4222], ["N", 0.5, 0.5, 0.4222], ["N", 0.6667, 0.8333, 0.4222], ["N", 0.5, 0.0, 0.4222], ["N", 0.6667, 0.3333, 0.4222], ["N", 0.8333, 0.6667, 0.4222], ["N", 0.8333, 0.1667, 0.4222], ["Ga", 0.0, 0.5, 0.3801], ["Ga", 0.1667, 0.8333, 0.3801], ["Ga", 0.0, 0.0, 0.3801], ["Ga", 0.1667, 0.3333, 0.3801], ["Ga", 0.3333, 0.6667, 0.3801], ["Ga", 0.3333, 0.1667, 0.3801], ["Ga", 0.5, 0.5, 0.3801], ["Ga", 0.6667, 0.8333, 0.3801], ["Ga", 0.5, 0.0, 0.3801], ["Ga", 0.6667, 0.3333, 0.3801], ["Ga", 0.8333, 0.6667, 0.3801], ["Ga", 0.8333, 0.1667, 0.3801], ["N", 0.1667, 0.6667, 0.3663], ["N", 0.3333, 1.0, 0.3663], ["N", 0.1667, 0.1667, 0.3663], ["N", 0.3333, 0.5, 0.3663], ["N", 0.5, 0.8333, 0.3663], ["N", 0.5, 0.3333, 0.3663], ["N", 0.6667, 0.6667, 0.3663], ["N", 0.8333, 1.0, 0.3663], ["N", 0.6667, 0.1667, 0.3663], ["N", 0.8333, 0.5, 0.3663], ["N", 0.0, 0.8333, 0.3663], ["N", 1.0, 0.3333, 0.3663], ["H", 0.3333, 1.0, 0.3444], ["H", 0.1667, 0.1667, 0.3444], ["H", 0.3333, 0.5, 0.3444], ["H", 0.5, 0.8333, 0.3444], ["H", 0.6667, 0.6667, 0.3444], ["H", 0.6667, 0.1667, 0.3444], ["H", 0.8333, 0.5, 0.3444], ["H", 0.0, 0.8333, 0.3444], ["H", 1.0, 0.3333, 0.3444], ["Ga", 0.9995, 0.5006, 0.0026], ["Ga", 0.1656, 0.8265, 0.9988], ["Ga", 0.0032, 0.9929, 0.9986], ["Ga", 0.1512, 0.3216, 0.9982], ["Ga", 0.3299, 0.6593, 0.0025], ["Ga", 0.3359, 0.1642, 0.9978], ["Ga", 0.4914, 0.4916, 0.998], ["Ga", 0.6644, 0.8306, 0.0091], ["Ga", 0.496, 0.9964, 0.997], ["Ga", 0.6716, 0.3321, 0.9979], ["Ga", 0.8282, 0.6649, 0.0024], ["Ga", 0.8261, 0.1542, 0.9998], ["N", 0.1676, 0.6655, 0.0153], ["N", 0.3308, 0.9954, 0.0129], ["N", 0.1666, 0.1634, 0.0123], ["N", 0.3239, 0.4871, 0.0135], ["N", 0.4978, 0.8325, 0.0143], ["N", 0.503, 0.3318, 0.0122], ["N", 0.6562, 0.659, 0.0149], ["N", 0.8368, 0.994, 0.0145], ["N", 0.6623, 0.1603, 0.0129], ["N", 0.8298, 0.4985, 0.0146], ["N", 0.0007, 0.8288, 0.0141], ["N", 0.9905, 0.3257, 0.014], ["Ga", 0.1665, 0.6675, 0.0564], ["Ga", 0.3329, 0.9996, 0.0548], ["Ga", 0.1677, 0.167, 0.0547], ["Ga", 0.3318, 0.497, 0.0553], ["Ga", 0.4975, 0.8344, 0.0566], ["Ga", 0.5007, 0.3328, 0.0545], ["Ga", 0.6648, 0.6632, 0.057], ["Ga", 0.8366, 0.0019, 0.0567], ["Ga", 0.6655, 0.166, 0.0549], ["Ga", 0.8321, 0.4987, 0.056], ["Ga", 0.0014, 0.8336, 0.0557], ["Ga", 0.9995, 0.3324, 0.0557], ["N", 0.0, 0.5, 0.0696], ["N", 0.1667, 0.8333, 0.0696], ["N", 0.0, 0.0, 0.0696], ["N", 0.1667, 0.3333, 0.0696], ["N", 0.3333, 0.6667, 0.0696], ["N", 0.3333, 0.1667, 0.0696], ["N", 0.5, 0.5, 0.0696], ["N", 0.6667, 0.8333, 0.0696], ["N", 0.5, 0.0, 0.0696], ["N", 0.6667, 0.3333, 0.0696], ["N", 0.8333, 0.6667, 0.0696], ["N", 0.8333, 0.1667, 0.0696], ["Ga", 0.0, 0.5, 0.1117], ["Ga", 0.1667, 0.8333, 0.1117], ["Ga", 0.0, 0.0, 0.1117], ["Ga", 0.1667, 0.3333, 0.1117], ["Ga", 0.3333, 0.6667, 0.1117], ["Ga", 0.3333, 0.1667, 0.1117], ["Ga", 0.5, 0.5, 0.1117], ["Ga", 0.6667, 0.8333, 0.1117], ["Ga", 0.5, 0.0, 0.1117], ["Ga", 0.6667, 0.3333, 0.1117], ["Ga", 0.8333, 0.6667, 0.1117], ["Ga", 0.8333, 0.1667, 0.1117], ["N", 0.1667, 0.6667, 0.1255], ["N", 0.3333, 1.0, 0.1255], ["N", 0.1667, 0.1667, 0.1255], ["N", 0.3333, 0.5, 0.1255], ["N", 0.5, 0.8333, 0.1255], ["N", 0.5, 0.3333, 0.1255], ["N", 0.6667, 0.6667, 0.1255], ["N", 0.8333, 1.0, 0.1255], ["N", 0.6667, 0.1667, 0.1255], ["N", 0.8333, 0.5, 0.1255], ["N", 0.0, 0.8333, 0.1255], ["N", 1.0, 0.3333, 0.1255], ["Ga", 0.1667, 0.6667, 0.1676], ["Ga", 0.3333, 1.0, 0.1676], ["Ga", 0.1667, 0.1667, 0.1676], ["Ga", 0.3333, 0.5, 0.1676], ["Ga", 0.5, 0.8333, 0.1676], ["Ga", 0.5, 0.3333, 0.1676], ["Ga", 0.6667, 0.6667, 0.1676], ["Ga", 0.8333, 1.0, 0.1676], ["Ga", 0.6667, 0.1667, 0.1676], ["Ga", 0.8333, 0.5, 0.1676], ["Ga", 0.0, 0.8333, 0.1676], ["Ga", 1.0, 0.3333, 0.1676], ["N", 0.0, 0.5, 0.1814], ["N", 0.1667, 0.8333, 0.1814], ["N", 0.0, 0.0, 0.1814], ["N", 0.1667, 0.3333, 0.1814], ["N", 0.3333, 0.6667, 0.1814], ["N", 0.3333, 0.1667, 0.1814], ["N", 0.5, 0.5, 0.1814], ["N", 0.6667, 0.8333, 0.1814], ["N", 0.5, 0.0, 0.1814], ["N", 0.6667, 0.3333, 0.1814], ["N", 0.8333, 0.6667, 0.1814], ["N", 0.8333, 0.1667, 0.1814], ["Ga", 0.0, 0.5, 0.2235], ["Ga", 0.1667, 0.8333, 0.2235], ["Ga", 0.0, 0.0, 0.2235], ["Ga", 0.1667, 0.3333, 0.2235], ["Ga", 0.3333, 0.6667, 0.2235], ["Ga", 0.3333, 0.1667, 0.2235], ["Ga", 0.5, 0.5, 0.2235], ["Ga", 0.6667, 0.8333, 0.2235], ["Ga", 0.5, 0.0, 0.2235], ["Ga", 0.6667, 0.3333, 0.2235], ["Ga", 0.8333, 0.6667, 0.2235], ["Ga", 0.8333, 0.1667, 0.2235], ["N", 0.1667, 0.6667, 0.2372], ["N", 0.3333, 1.0, 0.2372], ["N", 0.1667, 0.1667, 0.2372], ["N", 0.3333, 0.5, 0.2372], ["N", 0.5, 0.8333, 0.2372], ["N", 0.5, 0.3333, 0.2372], ["N", 0.6667, 0.6667, 0.2372], ["N", 0.8333, 1.0, 0.2372], ["N", 0.6667, 0.1667, 0.2372], ["N", 0.8333, 0.5, 0.2372], ["N", 0.0, 0.8333, 0.2372], ["N", 1.0, 0.3333, 0.2372], ["H", 0.3333, 1.0, 0.2592], ["H", 0.1667, 0.1667, 0.2592], ["H", 0.3333, 0.5, 0.2592], ["H", 0.5, 0.8333, 0.2592], ["H", 0.6667, 0.6667, 0.2592], ["H", 0.6667, 0.1667, 0.2592], ["H", 0.8333, 0.5, 0.2592], ["H", 0.0, 0.8333, 0.2592], ["H", 1.0, 0.3333, 0.2592], ["O", 0.9348, 0.225, 0.8888], ["O", 0.9023, 0.9283, 0.8312], ["O", 0.6814, 0.1801, 0.7521], ["Sm", 0.0516, 0.1563, 0.6764], ["B", 0.035, 0.5124, 0.8898], ["Sm", 0.0032, 0.5277, 0.8119], ["O", 0.7485, 0.3932, 0.8046], ["O", 0.8349, 0.7557, 0.7742], ["Sm", 0.9085, 0.9006, 0.7348], ["O", 0.8456, 0.6747, 0.7065], ["O", 0.7067, 0.5937, 0.9025], ["O", 0.6371, 0.7081, 0.8517], ["B", 0.2798, 0.6959, 0.8312], ["B", 0.7923, 0.1673, 0.884], ["O", 0.3949, 0.7812, 0.8479], ["O", 0.2392, 0.5605, 0.8228], ["O", 0.7013, 0.3809, 0.643], ["Sm", 0.3043, 0.9369, 0.8544], ["Sm", 0.6121, 0.9273, 0.7476], ["O", 0.3567, 0.1612, 0.9589], ["O", 0.7096, 0.1568, 0.9069], ["O", 0.1456, 0.1428, 0.9026], ["O", 0.0355, 0.8071, 0.9036], ["O", 0.4495, 0.0177, 0.7383], ["Sm", 0.0303, 0.8151, 0.6691], ["O", 0.6928, 0.9704, 0.7971], ["O", 0.3977, 0.2502, 0.8963], ["B", 0.0467, 0.0005, 0.8364], ["B", 0.3917, 0.0813, 0.6525], ["B", 0.3648, 0.4225, 0.7141], ["O", 0.5227, 0.5182, 0.6481], ["O", 0.4801, 0.0399, 0.6402], ["O", 0.5116, 0.4925, 0.7101], ["Sm", 0.9389, 0.6406, 0.9359], ["O", 0.1603, 0.8115, 0.9587], ["O", 0.1252, 0.1379, 0.8276], ["Sm", 0.8722, 0.7614, 0.8703], ["Sm", 0.6051, 0.7119, 0.686], ["B", 0.8393, 0.5006, 0.6499], ["O", 0.0993, 0.5226, 0.7665], ["O", 0.7058, 0.3294, 0.9587], ["O", 0.0171, 0.9863, 0.9593], ["Sm", 0.1294, 0.3448, 0.8513], ["Sm", 0.3285, 0.4992, 0.7844], ["B", 0.2753, 0.2516, 0.8965], ["O", 0.8069, 0.9552, 0.6839], ["O", 0.5472, 0.5245, 0.7874], ["O", 0.6754, 0.7625, 0.7325], ["O", 0.805, 0.6829, 0.9644], ["O", 0.0119, 0.3175, 0.701], ["O", 0.0126, 0.9808, 0.6431], ["O", 0.3431, 0.6592, 0.964], ["O", 0.1749, 0.7062, 0.6959], ["Sm", 0.2873, 0.4768, 0.9356], ["Sm", 0.2965, 0.0982, 0.7254], ["O", 0.3488, 0.404, 0.8331], ["O", 0.2823, 0.3803, 0.8905], ["Sm", 0.2712, 0.6748, 0.737], ["O", 0.1083, 0.3086, 0.9584], ["O", 0.1923, 0.7457, 0.8237], ["O", 0.8688, 0.498, 0.6814], ["O", 0.3149, 0.6487, 0.6446], ["Sm", 0.9298, 0.3204, 0.7431], ["Sm", 0.8991, 0.3282, 0.939], ["O", 0.8373, 0.112, 0.6451], ["Sm", 0.6823, 0.1573, 0.815], ["Sm", 0.6763, 0.7516, 0.8043], ["Sm", 0.3723, 0.841, 0.6695], ["B", 0.5636, 0.1568, 0.7371], ["O", 0.4811, 0.5023, 0.9585], ["O", 0.4836, 0.9828, 0.9575], ["O", 0.8189, 0.1162, 0.9612], ["O", 0.5464, 0.2544, 0.722], ["O", 0.8629, 0.0715, 0.7479], ["Sm", 0.9388, 0.0921, 0.7949], ["Sm", 0.413, 0.2696, 0.812], ["Sm", 0.1039, 0.4919, 0.6692], ["O", 0.4728, 0.6988, 0.9089], ["O", 0.1962, 0.8385, 0.6402], ["O", 0.1354, 0.2797, 0.7736], ["Sm", 0.9345, 0.0716, 0.9271], ["O", 0.3659, 0.9708, 0.9016], ["O", 0.9536, 0.4862, 0.6374], ["O", 0.0869, 0.9864, 0.7024], ["O", 0.8398, 0.5948, 0.8343], ["O", 0.149, 0.5598, 0.9088], ["O", 0.3361, 0.2589, 0.7651], ["O", 0.8504, 0.4911, 0.7324], ["O", 0.113, 0.0579, 0.762], ["Sm", 0.6852, 0.5591, 0.7491], ["O", 0.7263, 0.0998, 0.8587], ["O", 0.9344, 0.2808, 0.8121], ["O", 0.4757, 0.7946, 0.7057], ["O", 0.8501, 0.6357, 0.6421], ["O", 0.6052, 0.401, 0.8416], ["B", 0.8593, 0.5555, 0.707], ["O", 0.6581, 0.8642, 0.6438], ["Sm", 0.5129, 0.4907, 0.8722], ["Sm", 0.6527, 0.6962, 0.9356], ["B", 0.1921, 0.1989, 0.7666], ["Sm", 0.1892, 0.9944, 0.9302], ["O", 0.3596, 0.0511, 0.6806], ["B", 0.7698, 0.9805, 0.6572], ["Sm", 0.5985, 0.86, 0.8751], ["O", 0.3046, 0.4882, 0.7276], ["O", 0.2953, 0.2896, 0.7017], ["O", 0.0051, 0.5183, 0.9641], ["O", 0.4544, 0.0989, 0.8248], ["O", 0.1437, 0.3318, 0.6444], ["O", 0.1004, 0.9317, 0.8504], ["B", 0.7305, 0.4666, 0.8272], ["Sm", 0.5215, 0.3481, 0.6741], ["O", 0.7833, 0.8836, 0.9024], ["Sm", 0.3307, 0.7899, 0.9308], ["Sm", 0.5316, 0.176, 0.9294], ["O", 0.3652, 0.1797, 0.6404], ["O", 0.0456, 0.4935, 0.8611], ["O", 0.4412, 0.7289, 0.7712], ["O", 0.9072, 0.4759, 0.9019]]}, "definitions": "The barrier for holes is the channel's valence edge less the insulator's, and that for electrons is the insulator's conduction edge less the channel's. By our own rule, the glass's valence edge passes over one filled level for every 20 anions, which in oxides usually puts it 0.2 to 0.7 eV under the highest, and with nitrogen can put it further. Its conduction edge passes over up to as many empty levels that are spread over fewer than ten atoms.", "run_times": ["r²SCAN and HSE06 on the channel's crystal in our DFT code (4 atoms): 11 s on 16 vCPUs (Intel Xeon).", "melt, quench and vibrations of the glass with PET-MAD, 6 runs (100 atoms): 1,105 to 3,260 s each on 4 vCPUs (AMD EPYC, Intel Xeon).", "r²SCAN relaxation of the glass in our DFT code, 6 runs (100 atoms): 294 to 645 s each on 16 vCPUs (AMD EPYC, Intel Xeon).", "levels of the glass in our DFT code, once with HSE06 and twice with dielectric-dependent PBE0, 6 runs (100 atoms): 169 to 279 s each on 16 vCPUs (AMD EPYC, Intel Xeon).", "melt and quench of the insulator on the channel with PET-MAD, 10 runs (287 atoms): 917 to 2,361 s each on 16 vCPUs (AMD EPYC, Intel Xeon).", "r²SCAN relaxation of the stack in our DFT code, 10 runs (377 atoms): 479 to 1,450 s each on 16 vCPUs (AMD EPYC, Intel Xeon)."]}